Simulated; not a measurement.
{"formula": "CuMnIrO6", "space_group": "C2/c", "property": "effective masses", "method": {"name": "r²SCAN+U without spin–orbit coupling or phonons, as the bare bands' conductivity masses, averaged over each edge's carriers at 300 K", "program": "The DFT code and BoltzTraP2 26.3.1", "known_error": "We have no test on magnets, whose masses depend strongly on the functional and the U."}, "notes": ["A carrier's mass is the harmonic mean over directions.", "The distance to the next band is the least at one k-point, among the states within 0.1 eV of the edge.", "Spin–orbit coupling on its heavy atoms can change the masses markedly.", "The moments are held in their order, which a real crystal may have lost at 300 K. Another order, even of nearly the same energy, can halve or double a heavy mass.", "These masses can depend strongly on the U, and with the same U two codes differed by a quarter in one of our tests. Real carriers in such a crystal may hop as small polarons, which are left out.", "The remaining notes are on the crystal's structure and ground state.", "r²SCAN binds monovalent Cu in oxides too weakly against divalent Cu and the metal, by about 0.1 eV for each Cu atom in our test against measurement. So it makes Cu₂O unstable against CuO and Cu, though the real one is stable.", "The magnetic orders were compared without spin–orbit coupling, which is strong on Ir, and can change which is lowest.", "r²SCAN+U can choose the wrong magnetic order, or give one to a crystal that really has none."], "caution": "Some of these results are doubtful; see the notes after them.", "structure": {"cell": {"a": 4.896, "b": 8.589, "c": 8.676, "beta": 91.66}, "sites": [["Cu", "4a", 0, 0, 0], ["Mn", "4e", 0, 0.3221, 0.25], ["Ir", "4e", 0, 0.6572, 0.25], ["O", "8f", 0.1582, 0.4881, 0.3692], ["O", "8f", 0.1742, 0.1679, 0.3716], ["O", "8f", 0.1845, 0.1859, 0.8683]], "relaxed_in": "r²SCAN+U (U = 1.7 eV on Mn)", "starting_structure": "a calculated one from the Alexandria database"}, "values": {"electron_mass_mₑ": 2.2, "electron_masses_by_direction_mₑ": {"at 23° from [10−1]": 1.0, "along b": 3.9, "at 8° from [101]": 7.4}, "electron_density_of_states_mass_mₑ": 3.3, "effective_density_of_conduction_states_at_300_K_per_cm3": 1.5e+20, "distance_to_the_next_conduction_band_of_its_spin_eV": 0.05, "hole_mass_mₑ": 2.7, "hole_masses_by_direction_mₑ": {"along b": 2.1, "at 6° from [10−1]": 2.5, "at 23° from the normal to the bc plane": 4.4}, "hole_density_of_states_mass_mₑ": 5.4, "effective_density_of_valence_states_at_300_K_per_cm3": 3.1e+20, "distance_to_the_next_valence_band_of_its_spin_eV": 0.0}, "ground_state": {"method": "r²SCAN+U", "program": "dft", "energy_above_hull_meV_per_atom": 79, "magnetic_order": "antiferromagnetic", "kind_of_order_is_decided_in_this_method": false}, "notes_on_the_results": {"notes": ["The gap of these bands, 0.22 eV, is well under HSE06's, 1.48, but HSE06 can overstate the gaps of such compounds, so either may be the nearer.", "The real crystal may be a metal, without these band edges.", "The magnetic cell is twice as large as the crystal's primitive cell. That folds the bands, so the next band can be the same one, brought from another wavevector.", "The remaining notes are on the crystal's structure and ground state.", "The crystal's relaxation began in space group P-31c with 18 atoms in the primitive cell, and didn't keep that symmetry.", "The magnetic order is undecided, since the states that were compared may fill their orbitals differently.", "The ground state's band edges weren't searched for again with spin–orbit coupling, so its gap with that may be too wide.", "The crystal has moments on Cu and Ir, which have no U, and in our tests on such compounds so narrow a gap in r²SCAN+U was typically a seventh of HSE06's."]}, "run_times": {"this_property": ["r²SCAN+U single point with band energies, 9 runs (36 atoms, 300 k-points, spin-polarised): from 51 s (bands at 19 k-points) to 2.6 min (bands at 262 k-points) on 16 vCPUs (AMD EPYC), summing to 16 min.", "BoltzTraP2, band interpolation and Boltzmann transport (36 atoms, 22 bands, 578 irreducible k-points): 24 s on 4 vCPUs (Intel Xeon).", "Together these used 4.3 vCPU-hours."]}}